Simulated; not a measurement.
{"formula": "VRu6Ga5", "space_group": "Immm", "property": "magnetic ground state among collinear orders", "method": {"name": "r²SCAN", "program": "dft", "known_error": "On metals of V to Ni other than oxides and halides in our tests, it told rightly whether a magnet has a net moment or is an antiferromagnet in 82 of 96, made strong magnets' net moments 14% too large on average, and gave moments to 13 of 22 that have no magnetic order. Its competing phases and elements may have used any of our builds. Put on one zero, their energies agreed within 0.13 meV per atom in nine of ten, but about one magnetic run in fifty ended in another state."}, "structure": {"cell": {"a": 4.237, "b": 5.989, "c": 12.694}, "sites": [["V", "2a", 0, 0, 0], ["Ru", "4h", 0, 0.2477, 0.5], ["Ru", "8l", 0, 0.251, 0.1665], ["Ga", "2d", 0.5, 0, 0.5], ["Ga", "4i", 0, 0, 0.3319], ["Ga", "4j", 0.5, 0, 0.1617]], "relaxed_in": "r²SCAN", "starting_structure": "a calculated one from the Alexandria database"}, "values": {"magnetic_order": "none", "kind_of_order_is_decided_in_this_method": true, "net_moment_μB_per_formula_unit": 0.0}, "ground_state": {"method": "r²SCAN", "program": "dft", "energy_above_hull_meV_per_atom": 0}, "notes_on_the_results": {"notes": ["No lower state came from starting with parallel or opposed spins."]}}